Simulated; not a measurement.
{"series": "One layer on SnSSe (S–Sn–Se from the bottom), parallel, on a common lattice", "what_changes": "the upper layer", "about": "These values are gathered from the members' own records, and the series may have further members that aren't given here. A pair of members is compared in the methods that have both. The methods disagree on it if two put it in opposite orders, each by more than any stated margin, and it's otherwise too close to tell if one is within that margin. Signs are counted likewise. A percentage is null where the mean size is within the margin. Agreement between methods doesn't show that they're right.", "quantities": [{"quantity": "the barrier to sliding out of the lower hollow, in meV per cell"}, {"quantity": "the binding energy, in meV/Å²"}, {"quantity": "the spacing in the lower hollow, in Å", "methods_and_checks": ["Plane-wave PAW DFT in VASP, for free-standing layers with static nuclei, each in its method's own structure. Any values in HSE06 or the RPA are instead single points on the r²SCAN+rVV10 structures. Each layer's type of structure is assumed, and it may never have been made in that form. r²SCAN+rVV10's steps are 10% off measured ones in bilayers and 20% in thicker stacks, for BN and dichalcogenides. It puts MoS₂'s above those of WS₂, MoSe₂ and WSe₂, where the one study of all four puts it lowest. Barriers, binding energies and gaps weren't checked against measurements, and the one wall's width that was is 51% too large. "], "members": [{"member": "SnSSe (Se–Sn–S from the bottom)", "r²SCAN+rVV10": 3.189, "LDA": 2.845}, {"member": "SnSSe (S–Sn–Se from the bottom)", "r²SCAN+rVV10": 3.085, "LDA": 2.734}], "agreement": {"margin": 0.005, "all methods": {"on_each_member's_sign": {"agree": 2, "disagree": 0}, "on_each_pair's_order": {"agree": 1, "disagree": 0}}, "LDA against r²SCAN+rVV10": {"on_each_member's_sign": {"agree": 2, "disagree": 0}, "on_each_pair's_order": {"agree": 1, "disagree": 0}, "mean_difference": -0.347, "mean_absolute_difference_as_percent_of_the_mean_size": 11.1, "mean_absolute_difference_in_changes_between_members_as_percent_of_their_mean_size": 6.7}}}, {"quantity": "the gap in the hollow that is lower in r²SCAN+rVV10, in eV", "methods_and_checks": ["Plane-wave PAW DFT in VASP, for free-standing layers with static nuclei, each in its method's own structure. Any values in HSE06 or the RPA are instead single points on the r²SCAN+rVV10 structures. Each layer's type of structure is assumed, and it may never have been made in that form. r²SCAN+rVV10's steps are 10% off measured ones in bilayers and 20% in thicker stacks, for BN and dichalcogenides. It puts MoS₂'s above those of WS₂, MoSe₂ and WSe₂, where the one study of all four puts it lowest. Barriers, binding energies and gaps weren't checked against measurements, and the one wall's width that was is 51% too large. "], "members": [{"member": "SnSSe (Se–Sn–S from the bottom)", "r²SCAN+rVV10": 1.219, "LDA": 0.731, "HSE06": 1.633}, {"member": "SnSSe (S–Sn–Se from the bottom)", "r²SCAN+rVV10": 1.091, "LDA": 0.72, "HSE06": 1.474}], "agreement": {"margin": 0.02, "all methods": {"on_each_member's_sign": {"agree": 2, "disagree": 0}, "on_each_pair's_order": {"agree": 0, "disagree": 0, "too_close_to_tell": 1}}, "LDA against r²SCAN+rVV10": {"on_each_member's_sign": {"agree": 2, "disagree": 0}, "on_each_pair's_order": {"agree": 0, "disagree": 0, "too_close_to_tell": 1}, "mean_difference": -0.43, "mean_absolute_difference_as_percent_of_the_mean_size": 37.2, "mean_absolute_difference_in_changes_between_members_as_percent_of_their_mean_size": 91.4}, "HSE06 against r²SCAN+rVV10": {"on_each_member's_sign": {"agree": 2, "disagree": 0}, "on_each_pair's_order": {"agree": 1, "disagree": 0}, "mean_difference": 0.398, "mean_absolute_difference_as_percent_of_the_mean_size": 34.5, "mean_absolute_difference_in_changes_between_members_as_percent_of_their_mean_size": 24.2}}}]}